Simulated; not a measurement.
{"series": "Responses to fields and strains: Fluorite oxides with 2 La on cation sites, 1 Ce on cation sites and 1 anion vacancy, in a cell of 32 formula units, stress-free", "what_changes": "the host", "about": "These values are gathered from the members' own records, and the series may have further members that aren't given here. A pair of members is compared in the methods that have both. The methods disagree on it if two put it in opposite orders, each by more than any stated margin, and it's otherwise too close to tell if one is within that margin. Signs are counted likewise. A percentage is null where the mean size is within the margin. Agreement between methods doesn't show that they're right.", "quantities": [{"quantity": "the polar phase's mean static permittivity", "methods_and_checks": ["DFT, for one domain at 0 K, from structures that the learned potential PET-MAD proposed. Each functional has its own relaxations. Against measurements, the static permittivity of stress-free cells in r²SCAN+rVV10 had errors of −31 to +145% (8 values) in HfO2 and its alloys and −11 to +27% (6 values) in ZrO2 and its alloys."], "members": [{"member": "Hf0.5Zr0.5O2", "r²SCAN+rVV10": 24.9, "r²SCAN": 25.7, "PBEsol": 26.3, "LDA": 24.9, "HSE06": 24.8}, {"member": "HfO2", "r²SCAN+rVV10": 22.7, "r²SCAN": 23.5, "PBEsol": 24.2, "LDA": 22.9, "HSE06": 22.7}, {"member": "ZrO2", "r²SCAN+rVV10": 27.2, "r²SCAN": 28.1, "PBEsol": 28.7, "LDA": 27.2, "HSE06": 27.0}], "agreement": {"margin": 0.3, "all methods": {"on_each_member's_sign": {"agree": 3, "disagree": 0}, "on_each_pair's_order": {"agree": 3, "disagree": 0}}, "r²SCAN against r²SCAN+rVV10": {"on_each_member's_sign": {"agree": 3, "disagree": 0}, "on_each_pair's_order": {"agree": 3, "disagree": 0}, "mean_difference": 0.833, "mean_absolute_difference_as_percent_of_the_mean_size": 3.3, "mean_absolute_difference_in_changes_between_members_as_percent_of_their_mean_size": 2.2}, "PBEsol against r²SCAN+rVV10": {"on_each_member's_sign": {"agree": 3, "disagree": 0}, "on_each_pair's_order": {"agree": 3, "disagree": 0}, "mean_difference": 1.47, "mean_absolute_difference_as_percent_of_the_mean_size": 5.9, "mean_absolute_difference_in_changes_between_members_as_percent_of_their_mean_size": 2.2}, "LDA against r²SCAN+rVV10": {"on_each_member's_sign": {"agree": 3, "disagree": 0}, "on_each_pair's_order": {"agree": 3, "disagree": 0}, "mean_difference": 0.0667, "mean_absolute_difference_as_percent_of_the_mean_size": 0.3, "mean_absolute_difference_in_changes_between_members_as_percent_of_their_mean_size": 4.4}, "HSE06 against r²SCAN+rVV10": {"on_each_member's_sign": {"agree": 3, "disagree": 0}, "on_each_pair's_order": {"agree": 3, "disagree": 0}, "mean_difference": -0.1, "mean_absolute_difference_as_percent_of_the_mean_size": 0.4, "mean_absolute_difference_in_changes_between_members_as_percent_of_their_mean_size": 4.4}}}, {"quantity": "the polar phase's e33, in C/m²", "methods_and_checks": ["DFT, for one domain at 0 K, from structures that the learned potential PET-MAD proposed. Each functional has its own relaxations. Signs are for an axis along the polarisation, as counted from the fluorite structure. This quantity wasn't checked against measurements in HfO2 or ZrO2."], "members": [{"member": "Hf0.5Zr0.5O2", "r²SCAN+rVV10": -1.52, "r²SCAN": -1.37, "PBEsol": -1.39, "LDA": -1.55, "HSE06": -1.33}, {"member": "HfO2", "r²SCAN+rVV10": -1.5, "r²SCAN": -1.39, "PBEsol": -1.4, "LDA": -1.49, "HSE06": -1.41}, {"member": "ZrO2", "r²SCAN+rVV10": -1.68, "r²SCAN": -1.46, "PBEsol": -1.5, "LDA": -1.71, "HSE06": -1.37}], "agreement": {"margin": 0.015, "all methods": {"on_each_member's_sign": {"agree": 3, "disagree": 0}, "on_each_pair's_order": {"agree": 1, "disagree": 2}}, "r²SCAN against r²SCAN+rVV10": {"on_each_member's_sign": {"agree": 3, "disagree": 0}, "on_each_pair's_order": {"agree": 2, "disagree": 1}, "mean_difference": 0.16, "mean_absolute_difference_as_percent_of_the_mean_size": 10.2, "mean_absolute_difference_in_changes_between_members_as_percent_of_their_mean_size": 61.1}, "PBEsol against r²SCAN+rVV10": {"on_each_member's_sign": {"agree": 3, "disagree": 0}, "on_each_pair's_order": {"agree": 2, "disagree": 0, "too_close_to_tell": 1}, "mean_difference": 0.137, "mean_absolute_difference_as_percent_of_the_mean_size": 8.7, "mean_absolute_difference_in_changes_between_members_as_percent_of_their_mean_size": 44.4}, "LDA against r²SCAN+rVV10": {"on_each_member's_sign": {"agree": 3, "disagree": 0}, "on_each_pair's_order": {"agree": 3, "disagree": 0}, "mean_difference": -0.0167, "mean_absolute_difference_as_percent_of_the_mean_size": 1.5, "mean_absolute_difference_in_changes_between_members_as_percent_of_their_mean_size": 22.2}, "HSE06 against r²SCAN+rVV10": {"on_each_member's_sign": {"agree": 3, "disagree": 0}, "on_each_pair's_order": {"agree": 1, "disagree": 2}, "mean_difference": 0.197, "mean_absolute_difference_as_percent_of_the_mean_size": 12.6, "mean_absolute_difference_in_changes_between_members_as_percent_of_their_mean_size": 122.2}}}, {"quantity": "the polar phase's d33 with its plane clamped, in pm/V", "methods_and_checks": ["DFT, for one domain at 0 K, from structures that the learned potential PET-MAD proposed. Each functional has its own relaxations. Signs are for an axis along the polarisation, as counted from the fluorite structure. This quantity wasn't checked against measurements in HfO2 or ZrO2."], "members": [{"member": "Hf0.5Zr0.5O2", "r²SCAN+rVV10": -4.27, "r²SCAN": -3.85, "PBEsol": -4.01, "LDA": -4.25, "HSE06": -3.6}, {"member": "HfO2", "r²SCAN+rVV10": -4.06, "r²SCAN": -3.77, "PBEsol": -3.92, "LDA": -4.0, "HSE06": -3.76}, {"member": "ZrO2", "r²SCAN+rVV10": -4.83, "r²SCAN": -4.17, "PBEsol": -4.41, "LDA": -4.79, "HSE06": -3.76}], "agreement": {"margin": 0.05, "all methods": {"on_each_member's_sign": {"agree": 3, "disagree": 0}, "on_each_pair's_order": {"agree": 1, "disagree": 1, "too_close_to_tell": 1}}, "r²SCAN against r²SCAN+rVV10": {"on_each_member's_sign": {"agree": 3, "disagree": 0}, "on_each_pair's_order": {"agree": 3, "disagree": 0}, "mean_difference": 0.457, "mean_absolute_difference_as_percent_of_the_mean_size": 10.4, "mean_absolute_difference_in_changes_between_members_as_percent_of_their_mean_size": 48.1}, "PBEsol against r²SCAN+rVV10": {"on_each_member's_sign": {"agree": 3, "disagree": 0}, "on_each_pair's_order": {"agree": 3, "disagree": 0}, "mean_difference": 0.273, "mean_absolute_difference_as_percent_of_the_mean_size": 6.2, "mean_absolute_difference_in_changes_between_members_as_percent_of_their_mean_size": 36.4}, "LDA against r²SCAN+rVV10": {"on_each_member's_sign": {"agree": 3, "disagree": 0}, "on_each_pair's_order": {"agree": 3, "disagree": 0}, "mean_difference": 0.04, "mean_absolute_difference_as_percent_of_the_mean_size": 0.9, "mean_absolute_difference_in_changes_between_members_as_percent_of_their_mean_size": 5.2}, "HSE06 against r²SCAN+rVV10": {"on_each_member's_sign": {"agree": 3, "disagree": 0}, "on_each_pair's_order": {"agree": 1, "disagree": 1, "too_close_to_tell": 1}, "mean_difference": 0.68, "mean_absolute_difference_as_percent_of_the_mean_size": 15.5, "mean_absolute_difference_in_changes_between_members_as_percent_of_their_mean_size": 100.0}}}, {"quantity": "the tetragonal phase's mean static permittivity", "methods_and_checks": ["DFT, for one domain at 0 K, from structures that the learned potential PET-MAD proposed. Each functional has its own relaxations. Against measurements, the static permittivity of stress-free cells in r²SCAN+rVV10 had errors of −31 to +145% (8 values) in HfO2 and its alloys and −11 to +27% (6 values) in ZrO2 and its alloys."], "members": [{"member": "Hf0.5Zr0.5O2", "r²SCAN+rVV10": 42.3, "r²SCAN": 52.8, "PBEsol": 44.6, "LDA": 36.9, "HSE06": 50.9}, {"member": "HfO2", "note": "In every method the tetragonal cell has distorted with the cell's own period, and only 28 to 32% of the Hf and Zr that could have eight bonds keep them. That can halve its permittivity.", "r²SCAN+rVV10": 28.9, "PBEsol": 30.6, "LDA": 27.4}, {"member": "ZrO2", "note": "In r²SCAN and HSE06 the tetragonal cell has distorted with the cell's own period, and only 63 to 79% of the Hf and Zr that could have eight bonds keep them. That can halve its permittivity.", "r²SCAN+rVV10": 42.7, "r²SCAN": 47.2, "PBEsol": 45.1, "LDA": 38.1, "HSE06": 39.3}], "agreement": {"margin": 0.4, "all methods": {"on_each_member's_sign": {"agree": 3, "disagree": 0}, "on_each_pair's_order": {"agree": 2, "disagree": 1}}, "PBEsol against r²SCAN+rVV10": {"on_each_member's_sign": {"agree": 3, "disagree": 0}, "on_each_pair's_order": {"agree": 2, "disagree": 0, "too_close_to_tell": 1}, "mean_difference": 2.13, "mean_absolute_difference_as_percent_of_the_mean_size": 5.6, "mean_absolute_difference_in_changes_between_members_as_percent_of_their_mean_size": 5.1}, "LDA against r²SCAN+rVV10": {"on_each_member's_sign": {"agree": 3, "disagree": 0}, "on_each_pair's_order": {"agree": 2, "disagree": 0, "too_close_to_tell": 1}, "mean_difference": -3.83, "mean_absolute_difference_as_percent_of_the_mean_size": 10.1, "mean_absolute_difference_in_changes_between_members_as_percent_of_their_mean_size": 28.3}, "r²SCAN against r²SCAN+rVV10": {"on_each_member's_sign": {"agree": 2, "disagree": 0}, "on_each_pair's_order": {"agree": 0, "disagree": 0, "too_close_to_tell": 1}, "mean_difference": 7.5, "mean_absolute_difference_as_percent_of_the_mean_size": 17.6, "mean_absolute_difference_in_changes_between_members_as_percent_of_their_mean_size": 1500.0}, "HSE06 against r²SCAN+rVV10": {"on_each_member's_sign": {"agree": 2, "disagree": 0}, "on_each_pair's_order": {"agree": 0, "disagree": 0, "too_close_to_tell": 1}, "mean_difference": 2.6, "mean_absolute_difference_as_percent_of_the_mean_size": 14.1, "mean_absolute_difference_in_changes_between_members_as_percent_of_their_mean_size": 3000.0}}}, {"quantity": "the monoclinic phase's mean static permittivity", "methods_and_checks": ["DFT, for one domain at 0 K, from structures that the learned potential PET-MAD proposed. Each functional has its own relaxations. Against measurements, the static permittivity of stress-free cells in r²SCAN+rVV10 had errors of −31 to +145% (8 values) in HfO2 and its alloys and −11 to +27% (6 values) in ZrO2 and its alloys."], "members": [{"member": "Hf0.5Zr0.5O2", "r²SCAN+rVV10": 20.1, "r²SCAN": 20.7, "PBEsol": 21.1, "LDA": 19.8, "HSE06": 20.0}, {"member": "HfO2", "r²SCAN+rVV10": 18.8, "r²SCAN": 19.4, "PBEsol": 19.9, "LDA": 18.8, "HSE06": 18.8}, {"member": "ZrO2", "r²SCAN+rVV10": 21.3, "r²SCAN": 22.0, "PBEsol": 22.3, "LDA": 20.8, "HSE06": 21.2}], "agreement": {"margin": 0.2, "all methods": {"on_each_member's_sign": {"agree": 3, "disagree": 0}, "on_each_pair's_order": {"agree": 3, "disagree": 0}}, "r²SCAN against r²SCAN+rVV10": {"on_each_member's_sign": {"agree": 3, "disagree": 0}, "on_each_pair's_order": {"agree": 3, "disagree": 0}, "mean_difference": 0.633, "mean_absolute_difference_as_percent_of_the_mean_size": 3.2, "mean_absolute_difference_in_changes_between_members_as_percent_of_their_mean_size": 4.0}, "PBEsol against r²SCAN+rVV10": {"on_each_member's_sign": {"agree": 3, "disagree": 0}, "on_each_pair's_order": {"agree": 3, "disagree": 0}, "mean_difference": 1.03, "mean_absolute_difference_as_percent_of_the_mean_size": 5.1, "mean_absolute_difference_in_changes_between_members_as_percent_of_their_mean_size": 4.0}, "LDA against r²SCAN+rVV10": {"on_each_member's_sign": {"agree": 3, "disagree": 0}, "on_each_pair's_order": {"agree": 3, "disagree": 0}, "mean_difference": -0.267, "mean_absolute_difference_as_percent_of_the_mean_size": 1.3, "mean_absolute_difference_in_changes_between_members_as_percent_of_their_mean_size": 20.0}, "HSE06 against r²SCAN+rVV10": {"on_each_member's_sign": {"agree": 3, "disagree": 0}, "on_each_pair's_order": {"agree": 3, "disagree": 0}, "mean_difference": -0.0667, "mean_absolute_difference_as_percent_of_the_mean_size": 0.3, "mean_absolute_difference_in_changes_between_members_as_percent_of_their_mean_size": 4.0}}}]}